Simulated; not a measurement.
{"fragment": "CF3C(O)CHC(CF2)OH", "formula": "C5H2O2F5", "face": "η₂-CuAl(001)", "about": "Part of a network of reactions for the thermal atomic layer deposition of CuAl on itself. The slab was cut from the crystal at rev-vdW-DF2's lattice (a = 12.064, b = 4.085, c = 6.914 Å), and is 11.3 Å thick, with its lowest 70% of atoms held and Al and Cu outermost. That cell is monoclinic, with β = 124.9°. In rev-vdW-DF2 it had the lowest surface energy of 43 endings of 6 low-index faces that aren't polar, each in its smallest cell, at chemical potentials midway between those of the film's equilibria with its two neighbouring solids. In rev-vdW-DF2's tests of this slab with Cl, CO and an adatom, a finer k-mesh than the energies' moved an energy of adsorption by up to 0.02 eV (1.6%), a wider cell (where the site was the same) by 0.01 eV (1.1%), and more held layers by 0.05 eV (3.6%), where the percentages are of those energies' mean size. The film is taken to be this form of the crystal, though it may grow in another, or be amorphous.", "method": "Plane-wave PAW DFT. rev-vdW-DF2 made the structures and vibrations, from starts that learned potentials proposed, and r²SCAN+rVV10, optB88-vdW and RPBE are single points on those structures. optB88-vdW is close kin to rev-vdW-DF2, so their agreement shows little, and RPBE has no dispersion, so it binds large fragments too weakly. A star marks what is adsorbed. Each fragment is alone in its cell on a clean face, where a film that grows is crowded and rough. Energies are electronic, with no zero-point energy unless they say so. The slab is Al72Cu66, with its lowest 96 atoms held, in a cell of 1.48 nm² by 30 Å, with a dipole correction. Its k-mesh is 2×2 shifted for structures and 3×3 shifted for energies, which are extrapolated from a Gaussian smearing of 0.2 eV. Each energy had a search for lower electronic states. rev-vdW-DF2's also tested for a magnet, and the other methods have spin only where it found one. Free molecules and solids were relaxed in rev-vdW-DF2 too, in cells and meshes of their own, and each method has one cutoff for them and the slab. Atoms count as bonded within 1.22 times the sum of their covalent radii plus 0.1 Å, and hollows of different stacking aren't told apart. Wavenumbers are with the slab held still, so by the reduced mass the stretch of a bond to one of its atoms is too low, by up to about half where that atom is much the lighter.", "search": "The learned potential PET-MAD relaxed 112 starts, which were made by docking it at random sites. It then tried 96 changes to the lowest. Another learned potential relaxed 144 more starts. DFT relaxed 4 of the proposed structures.", "known_errors": ["Against 9 binding energies of H, O and small molecules on Ru, Rh and Ir, derived from measurements, the mean absolute error was 0.33 eV (29% of the mean size) in rev-vdW-DF2, 0.49 (43%) in r²SCAN+rVV10, 0.33 (29%) in optB88-vdW and 0.29 (25%) in RPBE. In rev-vdW-DF2, all of them were too strong. RPBE's error is mostly that of NH₃ and two alkanes, which it binds too weakly or not at all. In rev-vdW-DF2, 7 differences between them of over 0.2 eV (0.61 on average) were 25% off, and 100% had the right sign. So rev-vdW-DF2 missed our pass mark (0.2 eV and 25%, with differences under 50% off and 85% right in sign). Trends between faces are barely tested. No measured case had a halogen, a precursor or a large ligand, or was on Mo or a compound.", "A random 75 early fragments were searched again, about three times as hard and from another seed. In rev-vdW-DF2 that found a state over 0.1 eV lower (3% of a mean formation energy) in 6 of them, by at most 0.8 eV. The larger ones among them had had about 50 to 65 starts on PET-MAD, where later ones have 112."], "first_starts_that_became_something_else_on_PET-MAD": {"CF3C(O)CHC(CF)OH* + F*": 20, "CF2C(O)CHC(CF2)OH* + F*": 15, "CF3C(O)CHC(C)OH* + 2 F*": 5, "CF2C(O)CHC(CF)OH* + 2 F*": 4, "others": 10}, "formation_energy_eV": {"reaction": "2 H2O(g) + 5 CH4(g) + 5 HF(g) → CF3C(O)CHC(CF2)OH* + 13.5 H2(g)", "rev-vdW-DF2": 7.35, "r²SCAN+rVV10": 8.17, "optB88-vdW": 6.83, "RPBE": 10.3, "range": "3.47 eV, 43% of their mean size (1.34 eV without RPBE)", "signs": "agree"}, "in_rev-vdW-DF2": {"bonded": "O to 1 Al (×2); C to 1 Al (×2)", "bonds_to_the_slab_Å": {"O1–Al(s)": [1.86], "C5–Al(s)": [2.1], "O6–Al(s)": [1.88], "C8–Al(s)": [2.15]}, "own_bonds_Å": {"O1–C2": 1.38, "C2–C3": 1.36, "C3–C5": 1.48, "C5–O6": 1.5, "C5–C8": 1.54, "C8–F9": 1.41, "C8–F10": 1.39, "C2–C11": 1.51, "C11–F12": 1.37, "C11–F13": 1.35, "C11–F14": 1.36}, "bader_charge_e": -2.43, "bader_charges_e": {"O1": -1.32, "C2": 0.5, "C3": -0.03, "C5": -0.13, "O6": -1.24, "C8": 0.53, "F9": -0.65, "F10": -0.63, "C11": 1.72, "F12": -0.64, "F13": -0.63, "F14": -0.62}, "work_function_eV": {"clean": 4.1, "with_it": 4.93}, "largest_move_of_a_slab_atom_Å": 0.54, "poses_and_their_eV_above_it_on_the_structures_mesh": [["O to 1 Al (×2); C to 1 Al (×2)", 0.0], ["O to 1 Al (×2); C to 1 Al (×2)", 0.05], ["O to 1 Al (×2); C to 1 Al", 0.33]], "structure_Å": "O1 0.00 0.00 2.01; C2 -0.30 -1.14 2.73; C3 0.45 -2.28 2.70; H4 0.15 -3.12 3.33; C5 1.59 -2.48 1.78; O6 2.24 -1.13 1.63; H7 1.49 -0.47 1.88; C8 2.68 -3.53 2.09; F9 1.97 -4.64 2.59; F10 3.49 -3.11 3.14; C11 -1.44 -0.97 3.69; F12 -2.57 -0.51 3.06; F13 -1.78 -2.12 4.31; F14 -1.15 -0.05 4.65; Al(s) -0.64 0.44 0.33; Al(s) 0.66 -3.20 0.03; Al(s) 2.88 -0.48 0.00; Al(s) 3.84 -4.12 0.39"}, "doubts": ["Some of these results are doubtful; see the notes after them."], "notes_on_the_results": {"doubts": ["In DFT 1 of its 4 starts didn't stay whole, and the lowest of those became CF3C(O)CHC(CF)OH* + F*, so this minimum may be a high and short-lived one, whose energy is no guide to how strongly the face binds it."]}, "run_times": ["a search for a fragment's poses with the learned potential PET-MAD (152 atoms): 2,416 s on 16 vCPUs (Intel Xeon).", "relaxations with a learned potential, and not DFT (152 atoms): 24 s on one shared H100.", "rev-vdW-DF2 relaxation of a slab, 5 runs (138 to 152 atoms): 83 to 584 s each on 16 vCPUs (AMD EPYC).", "rev-vdW-DF2 single point on a slab, with a search for lower electronic states, 2 runs (138 atoms): 58 to 892 s each on 16 vCPUs (AMD EPYC, Intel Xeon).", "r²SCAN+rVV10 single point on a slab, with a search for lower electronic states, 2 runs (138 to 152 atoms): 311 to 1,258 s each on 16 vCPUs (AMD EPYC, Intel Xeon).", "optB88-vdW single point on a slab, with a search for lower electronic states, 2 runs (138 to 152 atoms): 143 to 238 s each on 16 vCPUs (Intel Xeon).", "RPBE single point on a slab, with a search for lower electronic states, 2 runs (138 to 152 atoms): 146 to 166 s each on 16 vCPUs (AMD EPYC, Intel Xeon).", "a run of the DFT code that needed more memory (152 atoms): 958 s on 16 vCPUs (AMD EPYC).", "rev-vdW-DF2 single point on a slab, with a search for lower electronic states (152 atoms): 747 s on 32 vCPUs (Intel Xeon).", "rev-vdW-DF2 force constants of an adsorbate by finite differences in the DFT code, 3 runs (152 atoms): 1,587 to 3,536 s each on 16 vCPUs (Intel Xeon)."]}